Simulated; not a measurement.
{"formula": "CaCoF5", "space_group": "C2/m", "property": "Bader charges", "method": {"name": "r²SCAN+U (U = 2.3 eV on Co), with Bader's analysis of the density", "program": "our DFT code", "known_error": "In our tests on over 100 crystals, our DFT code's and VASP's mean charges of an element differed by 0.01 e in the median, and by about 0.3 e at most, in perchlorates, where our DFT code's match a calculation with all the electrons."}, "notes": ["Sites are numbered by element in the order of the structure's list, and are given only where an element's atoms differ by 0.05 e or more.", "A Bader charge is not an oxidation state: in a salt it's usually smaller, and in an alloy it also counts how the atoms share the space.", "Our own script averages the atoms' charges, and gives any maximum of the density on a bond between two like atoms of a non-metal or metalloid to those atoms.", "The remaining notes are on the crystal's structure and ground state.", "In our tests on five chlorides and bromides, the gap in r²SCAN with a U was up to 1.5 eV too narrow. We have tested no fluoride, whose gap may be several eV too narrow.", "r²SCAN+U can choose the wrong magnetic order, or give one to a crystal that really has none."], "values": {"mean_charges_e": {"Ca": 1.72, "Co": 2.03, "F": -0.75}, "charges_of_unlike_sites_e": {"F1": -0.74, "F2": -0.72, "F3": -0.78}, "mean_basin_volumes_Å3": {"Ca": 12.4, "Co": 7.1, "F": 16.2}}, "structure": {"cell": {"a": 10.335, "b": 3.854, "c": 6.507, "beta": 128.34}, "sites": [["Ca", "2a", 0, 0, 0], ["Co", "2d", 0, 0.5, 0.5], ["F", "2c", 0, 0, 0.5], ["F", "4i", 0.2735, 0, 0.2902], ["F", "4i", 0.4889, 0, 0.1891]], "relaxed_in": "r²SCAN+U (U = 2.3 eV on Co)", "starting_structure": "a calculated one from the Open Quantum Materials Database"}, "ground_state": {"method": "r²SCAN+U", "program": "our DFT code", "energy_above_hull_meV_per_atom": 23, "magnetic_order": "antiferromagnetic"}, "notes_on_the_results": {"notes": ["The remaining notes are on the crystal's structure and ground state.", "The crystal's relaxation began in space group Cm with 7 atoms in the primitive cell, and ended within 0.03 Å of the higher symmetry of space group C2/m.", "The crystal lies 23 meV per atom above another structure of this formula, one from OQMD in space group C2/c."]}, "run_times": {"this_property": ["Our DFT code, r²SCAN+U single point with Bader charges (14 atoms, 225 k-points, spin-polarised): 50 s on 16 vCPUs (Intel Xeon)."]}}